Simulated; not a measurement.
{"formula": "Tl3TbEr2Se6", "space_group": "C2/m", "property": "electric field gradients and quadrupole couplings", "method": {"name": "r²SCAN+rVV10", "program": "our DFT code", "known_error": "In our tests on 74 crystals, 83 quadrupole couplings of various elements lay typically 10% from the measured ones, and within 25% four times in five, though small ones can be far off."}, "notes": ["The gradients are for atoms at rest. Vzz is the tensor's principal value of largest size. A site's number counts its element's sites in the structure's order.", "Spin–orbit coupling is left out, which can move the gradients at and beside Tl. In our tests it moved some heavy elements' by next to nothing, and Bi's in Bi₂Se₃ by over half.", "We haven't compared a gradient at Tl1 and Tl2 with measurement, so the known error doesn't cover it.", "The remaining notes are on the crystal's structure and ground state.", "Tb and Er are calculated as trivalent, with their 4f electrons held in the core, so those moments and levels are left out. Their PAW files are pslibrary's, regenerated with an added f projector that was set by agreement with VASP.", "The gap in r²SCAN+rVV10 is typically 20 to 30% too narrow, by our tests.", "With spin–orbit coupling a gap in r²SCAN+rVV10 is usually too narrow, so it needn't be nearer the real one than the gap without.", "The ground state's values with spin–orbit coupling are our DFT code's without it, plus the changes that VASP finds in r²SCAN, since our DFT code can't add it with our PAW files that hold 4f electrons in the core."], "caution": "The crystal's structure or ground state is in some doubt; see the notes after the results.", "values": {"sites": {"Tl1": {"Vzz_1e21_V_per_m2": -6.57, "asymmetry": 0.11}, "Tl2": {"Vzz_1e21_V_per_m2": -6.49, "asymmetry": 0.08}, "Tb": {"Vzz_1e21_V_per_m2": null}, "Er": {"Vzz_1e21_V_per_m2": null}, "Se1": {"Vzz_1e21_V_per_m2": 2.56, "asymmetry": 0.14, "Vzz_axis": "at 55° to its shortest bond (to Er)"}, "Se2": {"Vzz_1e21_V_per_m2": 2.68, "asymmetry": 0.09, "Vzz_axis": "at 55° to its shortest bond (to Er)"}}}, "structure": {"cell": {"a": 7.119, "b": 12.331, "c": 8.054, "beta": 107.13}, "sites": [["Tl", "2a", 0, 0, 0], ["Tl", "4g", 0, 0.3344, 0], ["Tb", "2d", 0, 0.5, 0.5], ["Er", "4h", 0, 0.1668, 0.5], ["Se", "4i", 0.2312, 0, 0.7041], ["Se", "8j", 0.2369, 0.3316, 0.7051]], "relaxed_in": "r²SCAN+rVV10", "starting_structure": "a calculated one from the Alexandria database"}, "ground_state": {"method": "r²SCAN+rVV10", "program": "our DFT code", "energy_above_hull_meV_per_atom": 0, "magnetic_order_without_4f_moments": "none"}, "notes_on_the_results": {"notes": ["In 10²¹ V/m², Vzz comes out as +2.01 (asymmetry 0.25) at Tb and +1.11 (asymmetry 0.13) at Er. That isn't given as a value, since the 4f electrons are frozen as a round shell, which leaves out their own gradient.", "By Löwdin's projections, Se1's p orbital along the axis of Vzz holds 1.54 electrons, and the two across it 1.58 each on average; Se2's p orbital along the axis of Vzz holds 1.54 electrons, and the two across it 1.58 each on average. These counts move charge from anions to cations, so they compare only between sites with like neighbours, and to about 0.03 electron. In our tests an imbalance of under 0.2 electron followed the gradient poorly.", "The remaining notes are on the crystal's structure and ground state.", "The ground state's band edges weren't searched for again with spin–orbit coupling, so its gap with that may be too wide."]}, "run_times": {"this_property": ["Our DFT code, r²SCAN+rVV10 single point with electric field gradients (12 atoms, 108 k-points): 18 s on 16 vCPUs (Intel Xeon).", "Our DFT code, r²SCAN+rVV10 single point (12 atoms, 108 k-points): 15 s on 16 vCPUs (Intel Xeon).", "Together these used 8.8 vCPU-minutes."]}}